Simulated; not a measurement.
{"formula": "CoPd2Sn4", "space_group": "R-3m", "property": "relaxed structure and formation energy", "method": {"name": "r²SCAN", "program": "dft", "known_error": "On magnetic metals in our tests, it missed measured formation enthalpies by 0.08 eV per atom and volumes by 2% on average. Its competing phases and elements may have used any of our builds. Put on one zero, their energies agreed within 0.13 meV per atom in nine of ten, but about one magnetic run in fifty ended in another state."}, "notes": ["A learned potential took the relaxation's first steps, and DFT finished it. No distortion of lower symmetry was looked for, except any that an order of spins or orbitals brings, so the crystal may be unstable against one.", "The values with spin–orbit coupling rest on a further run, with no atom moved and the spins started along c. All the others leave it out.", "The hull is built from a list of measured and predicted phases of these elements, in the same method. Most of those were relaxed by a learned potential and then loosely by DFT, which in a few left the potential's cell as it was.", "In our tests the cohesive energies of 22 transition metals missed by 0.4 eV per atom on average, and a compound carries its elements' errors in proportion.", "The states at the Fermi level are averaged over about 0.1 eV.", "A label such as Sn1 counts that element's sites, in the structure's order.", "Our list of phases has no other structure of this formula, so none was compared.", "r²SCAN puts the magnetic metals Cr, Fe and Co too low in energy beside many of their compounds, so one that has been made can seem unstable, most of all where that element is among its competing phases. In our tests, the formation energies of CoSb, Co₂P, Zr₂Co, HfCo₂, FeGe, FeSi and Cr₃Si lay about 0.1 to 0.2 eV per atom above measured ones, but those of Pt's alloys with Cr or Fe (CrPt₃, FePt, FePt₃ and Fe₃Pt) lay about as far below. r²SCAN puts grey tin, the reference for Sn, about 0.1 eV per atom too far below white tin, the metal (against the real difference in Mehl et al., arXiv:2010.07168). So a metal's formation energy can be about 0.1 eV too high for each Sn atom, as our fit to measured intermetallics also finds, with a wide scatter. That changes its energy above the hull only where elemental Sn is a competing phase."], "caution": "Some of these results are doubtful; see the notes after them.", "structure": {"cell": {"a": 4.201, "c": 27.893}, "sites": [["Co", "3a", 0, 0, 0], ["Pd", "6c", 0, 0, 0.0934], ["Sn", "6c", 0, 0, 0.1998], ["Sn", "6c", 0, 0, 0.3737]], "relaxed_in": "r²SCAN", "before_relaxation": {"source": "a calculated one from the Alexandria database", "space_group": "R-3m", "cell": {"a": 4.209, "c": 28.311}, "sites": [["Co", "3a", 0, 0, 0], ["Pd", "6c", 0, 0, 0.0931], ["Sn", "6c", 0, 0, 0.1998], ["Sn", "6c", 0, 0, 0.3728]]}}, "values": {"formation_energy_eV_per_atom": -0.204, "energy_above_hull_meV_per_atom": 85, "cohesive_energy_eV_per_atom": 3.91, "band_gap_eV": 0.0, "states_at_fermi_level_per_eV_per_atom": 0.42, "unenhanced_sommerfeld_coefficient_mJ_per_K2_per_mol_of_atoms": 1.0, "density_g_per_cm3": 8.73, "volume_Å3_per_atom": 20.3, "magnetic_order": "antiferromagnetic", "kind_of_order_is_decided_in_this_method": true, "net_moment_μB_per_formula_unit": 0.0, "formation_energy_with_spin_orbit_eV_per_atom": -0.2, "band_gap_with_spin_orbit_eV": 0.0, "states_at_fermi_level_with_spin_orbit_per_eV_per_atom": 0.42, "dimensions_of_bonding": 3, "is_polar": false, "nearest_neighbours_Å": {"Co–Pd": 2.61, "Co–Sn": 2.67, "Pd–Sn": 2.67}, "neighbours": {"Co": "2 Pd at 2.61 Å and 6 Sn at 2.67 Å", "Pd": "1 Co at 2.61 Å and 7 Sn (3 at 2.67, 3 at 2.84 and 1 at 2.97 Å)", "Sn1": "4 Pd (3 at 2.67 and 1 at 2.97 Å) and 3 Sn at 3.05 Å", "Sn2": "3 Co at 2.67 Å, 3 Pd at 2.84 Å and 3 Sn at 3.31 Å"}, "lowest_mixture_of_other_formulas": [{"formula": "PdSn2", "space_group": "Fm-3m", "share_of_atoms": 0.857, "formation_energy_eV_per_atom": -0.338, "structure_is_by_analogy": true}, {"formula": "Co", "share_of_atoms": 0.143}], "energy_above_that_mixture_meV_per_atom": 85}, "notes_on_the_results": {"notes": ["The formation energy is relative to ferromagnetic fcc Co (lower in r²SCAN than its usual form), fcc Pd (ferromagnetic in r²SCAN, unlike the real metal; the moments lower that metal by about 10 meV per Pd atom) and grey Sn.", "The PdSn₂ in the mixture lies 7 meV per atom below a measured form, which is in space group I4_1/acd (COD 1536200).", "Only some starts reach its moments, and DFT often gives such a metal moments that the real one lacks, so this one's may not be real."]}, "run_times": {"relaxation_and_ground_state": ["The learned potential PET-OMat, first guess at the structure, which DFT may not use (7 atoms): 9 s on 4 vCPUs (AMD EPYC).", "r²SCAN single point, 9 runs (7 atoms): from 7 s (338 k-points, light settings) to 20 s (338 k-points, spin-polarised, light settings) on 4 vCPUs (AMD EPYC), summing to 2.0 min.", "r²SCAN single point, 5 runs (14 atoms): from 10 s (196 k-points, light settings) to 34 s (392 k-points, spin-polarised) on 16 vCPUs (AMD EPYC), summing to 97 s.", "r²SCAN relaxation, 6 runs (spin-polarised): from 10 s (7 atoms, 338 k-points, 5 steps) to 66 s (14 atoms, 392 k-points, 5 steps) on 16 vCPUs, summing to 2.6 min.", "r²SCAN single point with band energies (14 atoms, 392 k-points, bands at 233 k-points, spin-polarised): 78 s on 16 vCPUs (AMD EPYC).", "r²SCAN single point with density of states (14 atoms, 80 k-points, 640-point k-mesh for the density of states, spin-polarised): 35 s on 16 vCPUs (AMD EPYC).", "r²SCAN+SOC single point with density of states (14 atoms, 80 k-points, 640-point k-mesh for the density of states): 1.8 min on 16 vCPUs (AMD EPYC).", "Together these used 2.2 vCPU-hours."]}}